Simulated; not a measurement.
{"formula": "C12H13N3O4S", "space_group": "P-1", "property": "Bader charges", "method": {"name": "r²SCAN+rVV10, with Bader's analysis of the density", "program": "our DFT code", "known_error": "In our tests on over 100 crystals, our DFT code's and VASP's mean charges of an element differed by 0.01 e in the median, and by about 0.3 e at most, in perchlorates, where our DFT code's match a calculation with all the electrons."}, "notes": ["Sites are numbered by element in the order of the structure's list, and are given only where an element's atoms differ by 0.05 e or more.", "A Bader charge is not an oxidation state: in a salt it's usually smaller, and in an alloy it also counts how the atoms share the space.", "Our own script averages the atoms' charges, and gives any maximum of the density on a bond between two like atoms of a non-metal or metalloid to those atoms."], "caution": "The crystal's structure or ground state is in some doubt; see the notes after the results.", "values": {"mean_charges_e": {"C": 0.34, "H": 0.11, "O": -0.83, "N": -0.73, "S": 0.01}, "charges_of_unlike_sites_e": {"C1": -0.01, "C2": 0.47, "C3": 0.02, "C4": 0.33, "C5": 0.21, "C6": 0.03, "C7": 0.5, "C8": -0.03, "C9": 0.0, "C10": 0.33, "C11": 1.49, "C12": 0.69, "H1": 0.08, "H2": 0.03, "H3": 0.08, "H4": 0.12, "H5": 0.07, "H6": 0.08, "H7": 0.04, "H8": 0.05, "H9": 0.5, "H10": 0.13, "H11": 0.12, "H12": 0.07, "H13": 0.07, "O1": -1.13, "O2": -0.49, "O3": -1.21, "O4": -0.49, "N1": 0.36, "N2": -1.27, "N3": -1.27}, "mean_basin_volumes_Å3": {"C": 8.7, "H": 5.8, "O": 15.9, "N": 10.4, "S": 31.9}}, "structure": {"cell": {"a": 6.82, "b": 7.114, "c": 14.091, "alpha": 89.14, "beta": 82.6, "gamma": 67.38}, "sites": [["C", "2i", 0.0194, 0.1602, 0.3492], ["C", "2i", 0.0543, 0.6313, 0.1303], ["C", "2i", 0.0777, 0.2572, 0.5324], ["C", "2i", 0.1027, 0.2268, 0.9315], ["C", "2i", 0.1221, 0.7242, 0.4888], ["C", "2i", 0.1541, 0.7748, 0.5788], ["C", "2i", 0.2112, 0.4603, 0.7837], ["C", "2i", 0.2205, 0.1454, 0.3683], ["C", "2i", 0.2492, 0.1894, 0.4605], ["C", "2i", 0.3786, 0.314, 0.8392], ["C", "2i", 0.4151, 0.0734, 0.2954], ["C", "2i", 0.4429, 0.953, 0.8713], ["H", "2i", -0.0024, 0.1175, 0.279], ["H", "2i", 0.0605, 0.7158, 0.1937], ["H", "2i", 0.0576, 0.0992, 0.9515], ["H", "2i", 0.098, 0.2921, 0.6039], ["H", "2i", 0.1044, 0.3064, 0.9971], ["H", "2i", 0.2144, 0.5645, 0.0901], ["H", "2i", 0.205, 0.387, 0.7172], ["H", "2i", 0.2543, 0.5907, 0.7673], ["H", "2i", 0.2458, 0.2238, 0.1873], ["H", "2i", 0.3098, 0.765, 0.5926], ["H", "2i", 0.4069, 0.1708, 0.4754], ["H", "2i", 0.3938, 0.3966, 0.9009], ["H", "2i", 0.4668, 0.7459, 0.2054], ["O", "2i", 0.0041, 0.5352, 0.8396], ["O", "2i", 0.2774, 0.5837, 0.3374], ["O", "2i", 0.4061, 1.0072, 0.6805], ["O", "2i", 0.474, 0.6577, 0.4273], ["N", "2i", 0.3037, 0.6504, 0.4127], ["N", "2i", 0.3158, 0.1498, 0.8768], ["N", "2i", 0.3796, 0.1024, 0.2011], ["S", "2i", 0.4026, 0.7745, 0.9402]], "relaxed_in": "r²SCAN+rVV10", "starting_structure": "a measured one from the Crystallography Open Database"}, "ground_state": {"method": "r²SCAN+rVV10", "program": "our DFT code", "energy_above_hull_meV_per_atom": 320, "magnetic_order": "none"}, "notes_on_the_results": {"notes": ["The remaining notes are on the crystal's structure and ground state.", "Its volume ends 6% smaller than in the measured structure from which it began. The calculation leaves out thermal and zero-point expansion.", "In our tests on crystals of molecules, so narrow a gap in r²SCAN+rVV10 was typically 25 to 40% narrower than HSE06's, which may itself be too narrow."]}, "run_times": {"this_property": ["Our DFT code, r²SCAN+rVV10 single point with Bader charges (66 atoms, 72 k-points): 66 s on 16 vCPUs (Intel Xeon)."]}}